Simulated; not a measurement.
{"material": "amorphous Ga₀.₉Be₀.₁O₁.₄₅ on GaN", "family": "amorphous insulators on GaN and silicon carbide", "design": {"channel": "GaN", "host": "Ga", "guest": "Be", "share": 0.1, "nitrogen": 0}, "what": "one periodic stack of amorphous Ga₀.₉Be₀.₁O₁.₄₅ and GaN(0001), with two interfaces", "formula": "Be5Ga168H18N120O86", "method": "Quenched from the melt with the learned potential PET-MAD, and partly relaxed in r²SCAN with the channel's inner planes held. The barriers use this stack's line-up, HSE06 edges for the channel, and dielectric-dependent PBE0 edges for the vibrating glass. The channel is two mirrored halves, whose backs are capped with hydrogen and face each other across a gap.", "check_against_measurements": {"summary": "Barriers for holes were compared with 18 photoemission values from three groups, mostly of simple oxides on GaN. A change of insulator within one group's values was 0.63 eV off, against 1.03 eV for predicting no change, but among the metal oxides alone it was hardly better than predicting no change. Barriers for electrons failed the same check (1.6 eV off, no better than no change), and oxynitrides, the interface's own dipole and the other properties are unchecked.", "properties": {"barrier for holes": {"bar": "missed, with an error in a change of 0.63 eV, where 0.5 was allowed and predicting no change gives 1.03", "least_change_taken_as_resolved": "0.65 eV"}}, "failed": {"barrier for electrons": "an error in a change of 1.63 eV, against a bar of 0.50 and 1.60 for predicting no change"}}, "known_limit": "Against 12 measured cases on GaN and SiC, ten of this method's conduction edges were within about 0.8 eV, as often high as low. MgO's was about 3 eV too low, and that of an oxide of Al and Ti 1.5 eV too high. So a change in the barrier for electrons between insulators was no better than predicting none.", "caveats": ["By our own rule, a cell is partly crystallised if its cations' strongest Bragg peak is over half a perfect crystal's. Glassy ones have 0.15 to 0.4 of it, and some lie between.", "The hybrid's gaps of these glasses can miss those of real films by about 2 eV either way. Silica's is 9.9 eV against a measured 8.9 (Afanas'ev and Stesmans, 2000), and MgO's barriers on GaN are 2.3 eV for holes and 0.1 for electrons, against a measured 1.2 and 2.8 (Supardan and colleagues, 2019)."], "against_photoemission": "This very pair wasn't compared. In the check's Ga₂O₃ on GaN, the insulator's conduction edge over the channel's valence edge is 0.38 eV below one group's measured value, and the barrier for holes is within 0.1 eV of one group's measured value. This design may miss by another amount.", "quench_ps": 13.8, "partly_crystallised": false, "strongest_bragg_peak_of_the_cations": 0.214, "barriers_ev": {"electrons": 0.421, "holes": 1.198}, "r2scan_gap_at_one_k_point_ev": 1.622, "largest_force_left_ev_angstrom": 0.064, "structure_from_learned_potential": {"lattice_angstrom": [[9.567, 5.524, 0.0], [-9.567, 5.524, 0.0], [0.0, 0.0, 47.738]], "sites_fractional": [["Ga", 0.9998, 0.4969, 0.5864], ["Ga", 0.164, 0.8318, 0.5858], ["Ga", 0.0014, 0.0021, 0.5842], ["Ga", 0.1746, 0.3342, 0.5887], ["Ga", 0.3335, 0.6706, 0.585], ["Ga", 0.3378, 0.167, 0.5868], ["Ga", 0.5001, 0.5071, 0.5894], ["Ga", 0.6655, 0.8362, 0.5887], ["Ga", 0.5027, 0.0041, 0.5893], ["Ga", 0.6696, 0.3371, 0.5855], ["Ga", 0.8297, 0.6656, 0.5852], ["Ga", 0.8328, 0.1696, 0.5891], ["N", 0.1642, 0.6657, 0.5732], ["N", 0.3337, 0.9977, 0.5744], ["N", 0.1708, 0.1673, 0.5734], ["N", 0.3351, 0.5029, 0.5743], ["N", 0.5011, 0.8386, 0.574], ["N", 0.5006, 0.3397, 0.5748], ["N", 0.6642, 0.6696, 0.5741], ["N", 0.8326, 0.0022, 0.575], ["N", 0.6673, 0.1688, 0.5736], ["N", 0.8365, 0.5026, 0.5731], ["N", 0.9978, 0.8323, 0.5731], ["N", 0.0045, 0.3308, 0.575], ["Ga", 0.1661, 0.6662, 0.5327], ["Ga", 0.3343, 0.9997, 0.5334], ["Ga", 0.1678, 0.1674, 0.5329], ["Ga", 0.3337, 0.4997, 0.5334], ["Ga", 0.5007, 0.835, 0.5334], ["Ga", 0.4999, 0.3348, 0.5336], ["Ga", 0.6653, 0.667, 0.5334], ["Ga", 0.8322, 0.0003, 0.5336], ["Ga", 0.6667, 0.1662, 0.5333], ["Ga", 0.834, 0.5002, 0.5326], ["Ga", 0.9998, 0.8329, 0.5325], ["Ga", 0.0005, 0.332, 0.5339], ["N", 0.0, 0.5, 0.5199], ["N", 0.1667, 0.8333, 0.5199], ["N", 0.0, 0.0, 0.5199], ["N", 0.1667, 0.3333, 0.5199], ["N", 0.3333, 0.6667, 0.5199], ["N", 0.3333, 0.1667, 0.5199], ["N", 0.5, 0.5, 0.5199], ["N", 0.6667, 0.8333, 0.5199], ["N", 0.5, 0.0, 0.5199], ["N", 0.6667, 0.3333, 0.5199], ["N", 0.8333, 0.6667, 0.5199], ["N", 0.8333, 0.1667, 0.5199], ["Ga", 0.0, 0.5, 0.4789], ["Ga", 0.1667, 0.8333, 0.4789], ["Ga", 0.0, 0.0, 0.4789], ["Ga", 0.1667, 0.3333, 0.4789], ["Ga", 0.3333, 0.6667, 0.4789], ["Ga", 0.3333, 0.1667, 0.4789], ["Ga", 0.5, 0.5, 0.4789], ["Ga", 0.6667, 0.8333, 0.4789], ["Ga", 0.5, 0.0, 0.4789], ["Ga", 0.6667, 0.3333, 0.4789], ["Ga", 0.8333, 0.6667, 0.4789], ["Ga", 0.8333, 0.1667, 0.4789], ["N", 0.1667, 0.6667, 0.4655], ["N", 0.3333, 1.0, 0.4655], ["N", 0.1667, 0.1667, 0.4655], ["N", 0.3333, 0.5, 0.4655], ["N", 0.5, 0.8333, 0.4655], ["N", 0.5, 0.3333, 0.4655], ["N", 0.6667, 0.6667, 0.4655], ["N", 0.8333, 1.0, 0.4655], ["N", 0.6667, 0.1667, 0.4655], ["N", 0.8333, 0.5, 0.4655], ["N", 0.0, 0.8333, 0.4655], ["N", 1.0, 0.3333, 0.4655], ["Ga", 0.1667, 0.6667, 0.4245], ["Ga", 0.3333, 1.0, 0.4245], ["Ga", 0.1667, 0.1667, 0.4245], ["Ga", 0.3333, 0.5, 0.4245], ["Ga", 0.5, 0.8333, 0.4245], ["Ga", 0.5, 0.3333, 0.4245], ["Ga", 0.6667, 0.6667, 0.4245], ["Ga", 0.8333, 1.0, 0.4245], ["Ga", 0.6667, 0.1667, 0.4245], ["Ga", 0.8333, 0.5, 0.4245], ["Ga", 0.0, 0.8333, 0.4245], ["Ga", 1.0, 0.3333, 0.4245], ["N", 0.0, 0.5, 0.4111], ["N", 0.1667, 0.8333, 0.4111], ["N", 0.0, 0.0, 0.4111], ["N", 0.1667, 0.3333, 0.4111], ["N", 0.3333, 0.6667, 0.4111], ["N", 0.3333, 0.1667, 0.4111], ["N", 0.5, 0.5, 0.4111], ["N", 0.6667, 0.8333, 0.4111], ["N", 0.5, 0.0, 0.4111], ["N", 0.6667, 0.3333, 0.4111], ["N", 0.8333, 0.6667, 0.4111], ["N", 0.8333, 0.1667, 0.4111], ["Ga", 0.0, 0.5, 0.3701], ["Ga", 0.1667, 0.8333, 0.3701], ["Ga", 0.0, 0.0, 0.3701], ["Ga", 0.1667, 0.3333, 0.3701], ["Ga", 0.3333, 0.6667, 0.3701], ["Ga", 0.3333, 0.1667, 0.3701], ["Ga", 0.5, 0.5, 0.3701], ["Ga", 0.6667, 0.8333, 0.3701], ["Ga", 0.5, 0.0, 0.3701], ["Ga", 0.6667, 0.3333, 0.3701], ["Ga", 0.8333, 0.6667, 0.3701], ["Ga", 0.8333, 0.1667, 0.3701], ["N", 0.1667, 0.6667, 0.3567], ["N", 0.3333, 1.0, 0.3567], ["N", 0.1667, 0.1667, 0.3567], ["N", 0.3333, 0.5, 0.3567], ["N", 0.5, 0.8333, 0.3567], ["N", 0.5, 0.3333, 0.3567], ["N", 0.6667, 0.6667, 0.3567], ["N", 0.8333, 1.0, 0.3567], ["N", 0.6667, 0.1667, 0.3567], ["N", 0.8333, 0.5, 0.3567], ["N", 0.0, 0.8333, 0.3567], ["N", 1.0, 0.3333, 0.3567], ["H", 0.3333, 1.0, 0.3353], ["H", 0.1667, 0.1667, 0.3353], ["H", 0.3333, 0.5, 0.3353], ["H", 0.5, 0.8333, 0.3353], ["H", 0.6667, 0.6667, 0.3353], ["H", 0.6667, 0.1667, 0.3353], ["H", 0.8333, 0.5, 0.3353], ["H", 0.0, 0.8333, 0.3353], ["H", 1.0, 0.3333, 0.3353], ["Ga", 0.0034, 0.5001, 0.001], ["Ga", 0.1696, 0.8297, 0.9999], ["Ga", 0.9943, 0.9983, 1.0], ["Ga", 0.1677, 0.332, 0.9994], ["Ga", 0.3307, 0.6594, 0.9963], ["Ga", 0.3291, 0.1626, 0.0012], ["Ga", 0.4995, 0.499, 0.0007], ["Ga", 0.669, 0.8335, 0.9996], ["Ga", 0.5033, 0.0036, 0.0001], ["Ga", 0.6681, 0.3323, 0.001], ["Ga", 0.8309, 0.6619, 0.9991], ["Ga", 0.83, 0.1629, 0.0001], ["N", 0.1715, 0.6655, 0.0136], ["N", 0.3334, 0.9981, 0.0139], ["N", 0.1632, 0.1642, 0.0138], ["N", 0.3321, 0.4983, 0.0133], ["N", 0.4975, 0.8299, 0.0108], ["N", 0.4981, 0.3307, 0.0129], ["N", 0.6671, 0.6656, 0.0136], ["N", 0.8309, 0.9982, 0.0146], ["N", 0.6674, 0.1665, 0.0147], ["N", 0.8354, 0.5004, 0.0141], ["N", 0.0001, 0.8312, 0.0115], ["N", 0.9999, 0.3298, 0.0125], ["Ga", 0.1683, 0.6667, 0.0541], ["Ga", 0.3335, 0.9996, 0.0544], ["Ga", 0.166, 0.1666, 0.0544], ["Ga", 0.3329, 0.5004, 0.054], ["Ga", 0.499, 0.8321, 0.0531], ["Ga", 0.4999, 0.3331, 0.0542], ["Ga", 0.6672, 0.6669, 0.0542], ["Ga", 0.833, 0.9998, 0.0547], ["Ga", 0.667, 0.1665, 0.0548], ["Ga", 0.8339, 0.5005, 0.0545], ["Ga", 0.0, 0.833, 0.0535], ["Ga", 1.0, 0.3325, 0.0539], ["N", 0.0, 0.5, 0.0678], ["N", 0.1667, 0.8333, 0.0678], ["N", 0.0, 0.0, 0.0678], ["N", 0.1667, 0.3333, 0.0678], ["N", 0.3333, 0.6667, 0.0678], ["N", 0.3333, 0.1667, 0.0678], ["N", 0.5, 0.5, 0.0678], ["N", 0.6667, 0.8333, 0.0678], ["N", 0.5, 0.0, 0.0678], ["N", 0.6667, 0.3333, 0.0678], ["N", 0.8333, 0.6667, 0.0678], ["N", 0.8333, 0.1667, 0.0678], ["Ga", 0.0, 0.5, 0.1088], ["Ga", 0.1667, 0.8333, 0.1088], ["Ga", 0.0, 0.0, 0.1088], ["Ga", 0.1667, 0.3333, 0.1088], ["Ga", 0.3333, 0.6667, 0.1088], ["Ga", 0.3333, 0.1667, 0.1088], ["Ga", 0.5, 0.5, 0.1088], ["Ga", 0.6667, 0.8333, 0.1088], ["Ga", 0.5, 0.0, 0.1088], ["Ga", 0.6667, 0.3333, 0.1088], ["Ga", 0.8333, 0.6667, 0.1088], ["Ga", 0.8333, 0.1667, 0.1088], ["N", 0.1667, 0.6667, 0.1222], ["N", 0.3333, 1.0, 0.1222], ["N", 0.1667, 0.1667, 0.1222], ["N", 0.3333, 0.5, 0.1222], ["N", 0.5, 0.8333, 0.1222], ["N", 0.5, 0.3333, 0.1222], ["N", 0.6667, 0.6667, 0.1222], ["N", 0.8333, 1.0, 0.1222], ["N", 0.6667, 0.1667, 0.1222], ["N", 0.8333, 0.5, 0.1222], ["N", 0.0, 0.8333, 0.1222], ["N", 1.0, 0.3333, 0.1222], ["Ga", 0.1667, 0.6667, 0.1632], ["Ga", 0.3333, 1.0, 0.1632], ["Ga", 0.1667, 0.1667, 0.1632], ["Ga", 0.3333, 0.5, 0.1632], ["Ga", 0.5, 0.8333, 0.1632], ["Ga", 0.5, 0.3333, 0.1632], ["Ga", 0.6667, 0.6667, 0.1632], ["Ga", 0.8333, 1.0, 0.1632], ["Ga", 0.6667, 0.1667, 0.1632], ["Ga", 0.8333, 0.5, 0.1632], ["Ga", 0.0, 0.8333, 0.1632], ["Ga", 1.0, 0.3333, 0.1632], ["N", 0.0, 0.5, 0.1766], ["N", 0.1667, 0.8333, 0.1766], ["N", 0.0, 0.0, 0.1766], ["N", 0.1667, 0.3333, 0.1766], ["N", 0.3333, 0.6667, 0.1766], ["N", 0.3333, 0.1667, 0.1766], ["N", 0.5, 0.5, 0.1766], ["N", 0.6667, 0.8333, 0.1766], ["N", 0.5, 0.0, 0.1766], ["N", 0.6667, 0.3333, 0.1766], ["N", 0.8333, 0.6667, 0.1766], ["N", 0.8333, 0.1667, 0.1766], ["Ga", 0.0, 0.5, 0.2176], ["Ga", 0.1667, 0.8333, 0.2176], ["Ga", 0.0, 0.0, 0.2176], ["Ga", 0.1667, 0.3333, 0.2176], ["Ga", 0.3333, 0.6667, 0.2176], ["Ga", 0.3333, 0.1667, 0.2176], ["Ga", 0.5, 0.5, 0.2176], ["Ga", 0.6667, 0.8333, 0.2176], ["Ga", 0.5, 0.0, 0.2176], ["Ga", 0.6667, 0.3333, 0.2176], ["Ga", 0.8333, 0.6667, 0.2176], ["Ga", 0.8333, 0.1667, 0.2176], ["N", 0.1667, 0.6667, 0.231], ["N", 0.3333, 1.0, 0.231], ["N", 0.1667, 0.1667, 0.231], ["N", 0.3333, 0.5, 0.231], ["N", 0.5, 0.8333, 0.231], ["N", 0.5, 0.3333, 0.231], ["N", 0.6667, 0.6667, 0.231], ["N", 0.8333, 1.0, 0.231], ["N", 0.6667, 0.1667, 0.231], ["N", 0.8333, 0.5, 0.231], ["N", 0.0, 0.8333, 0.231], ["N", 1.0, 0.3333, 0.231], ["H", 0.3333, 1.0, 0.2524], ["H", 0.1667, 0.1667, 0.2524], ["H", 0.3333, 0.5, 0.2524], ["H", 0.5, 0.8333, 0.2524], ["H", 0.6667, 0.6667, 0.2524], ["H", 0.6667, 0.1667, 0.2524], ["H", 0.8333, 0.5, 0.2524], ["H", 0.0, 0.8333, 0.2524], ["H", 1.0, 0.3333, 0.2524], ["O", 0.2686, 0.9697, 0.814], ["Ga", 0.9404, 0.9715, 0.8978], ["Be", 0.9164, 0.1743, 0.6916], ["Ga", 0.9306, 0.3813, 0.7333], ["O", 0.1761, 0.0397, 0.7188], ["Ga", 0.8206, 0.5661, 0.7], ["Ga", 0.1174, 0.8745, 0.6987], ["O", 0.9854, 0.9562, 0.8118], ["O", 0.3071, 0.2295, 0.8614], ["Ga", 0.8162, 0.8607, 0.6882], ["Ga", 0.6657, 0.0077, 0.6486], ["Ga", 0.6678, 0.6724, 0.9457], ["O", 0.5243, 0.3604, 0.6632], ["Be", 0.9123, 0.0661, 0.7339], ["O", 0.5411, 0.3581, 0.7624], ["Ga", 0.4702, 0.6883, 0.6455], ["Ga", 0.6865, 0.1843, 0.9429], ["O", 0.123, 0.7907, 0.6245], ["O", 0.7953, 0.1251, 0.9624], ["O", 0.5034, 0.5246, 0.9623], ["O", 0.55, 0.527, 0.8612], ["O", 0.3468, 0.1508, 0.6258], ["O", 0.1112, 0.8208, 0.8679], ["O", 0.9744, 0.7173, 0.7174], ["O", 0.6725, 0.1998, 0.6678], ["O", 0.8005, 0.6297, 0.9602], ["Ga", 0.2752, 0.872, 0.8869], ["Ga", 0.6888, 0.5226, 0.6483], ["O", 0.0617, 0.8726, 0.7668], ["O", 0.5278, 0.0298, 0.7135], ["Ga", 0.8565, 0.4981, 0.9449], ["Ga", 0.3402, 0.0012, 0.9472], ["O", 0.8163, 0.176, 0.6273], ["O", 0.2225, 0.6046, 0.7794], ["O", 0.993, 0.8892, 0.6734], ["O", 0.6385, 0.8427, 0.6267], ["O", 0.6082, 0.0897, 0.9078], ["Ga", 0.3464, 0.4838, 0.9406], ["Ga", 0.6734, 0.2005, 0.7065], ["O", 0.6843, 0.8857, 0.8672], ["O", 0.9062, 0.4456, 0.7674], ["O", 0.84, 0.5058, 0.6649], ["O", 0.0831, 0.2852, 0.8143], ["O", 0.5235, 0.0371, 0.6277], ["O", 0.1836, 0.6437, 0.6765], ["O", 0.5815, 0.6344, 0.9122], ["Ga", 0.6207, 0.5617, 0.8253], ["O", 0.2206, 0.185, 0.7771], ["O", 0.7241, 0.4806, 0.8117], ["O", 0.5066, 0.8336, 0.6701], ["O", 0.016, 0.6728, 0.8097], ["O", 0.2247, 0.3144, 0.625], ["Ga", 0.7147, 0.389, 0.7777], ["O", 0.4835, 0.5013, 0.7978], ["O", 0.7071, 0.8419, 0.9616], ["O", 0.4197, 0.0168, 0.8642], ["O", 0.6974, 0.3391, 0.9634], ["Ga", 0.4689, 0.073, 0.7943], ["Ga", 0.8555, 0.3456, 0.6489], ["O", 0.8145, 0.3485, 0.92], ["O", 0.7973, 0.2121, 0.8653], ["O", 0.3196, 0.6731, 0.6235], ["O", 0.2102, 0.8293, 0.9619], ["O", 0.743, 0.6222, 0.7549], ["O", 0.8541, 0.7804, 0.8944], ["O", 0.3367, 0.5196, 0.6713], ["Ga", 0.0558, 0.5289, 0.7944], ["O", 0.0959, 0.3486, 0.8737], ["O", 0.9952, 0.6396, 0.9214], ["O", 0.1206, 0.4661, 0.724], ["O", 0.5415, 0.945, 0.7797], ["Ga", 0.1507, 0.1527, 0.9468], ["Ga", 0.4598, 0.3724, 0.884], ["Ga", 0.7362, 0.0764, 0.7856], ["Ga", 0.0248, 0.1273, 0.796], ["O", 0.8028, 0.0147, 0.6754], ["O", 0.9727, 0.0568, 0.8635], ["Ga", 0.9813, 0.8191, 0.6384], ["Ga", 0.9747, 0.2825, 0.8444], ["Ga", 0.1796, 0.1387, 0.6396], ["O", 0.9555, 0.4256, 0.825], ["O", 0.9788, 0.0268, 0.962], ["O", 0.372, 0.0313, 0.7604], ["O", 0.2301, 0.214, 0.6743], ["Ga", 0.3385, 0.0983, 0.844], ["O", 0.6797, 0.3573, 0.6237], ["O", 0.0228, 0.154, 0.7105], ["O", 0.0075, 0.4882, 0.6251], ["O", 0.1977, 0.3276, 0.9604], ["O", 0.3018, 0.6156, 0.9571], ["O", 0.5108, 0.0491, 0.9624], ["O", 0.2684, 0.9102, 0.6792], ["Ga", 0.883, 0.5393, 0.8332], ["O", 0.7721, 0.3956, 0.7184], ["O", 0.0174, 0.5239, 0.9632], ["Ga", 0.2139, 0.0416, 0.756], ["Ga", 0.36, 0.8212, 0.6902], ["O", 0.8419, 0.5237, 0.87], ["Ga", 0.666, 0.7115, 0.8787], ["O", 0.8179, 0.6765, 0.6242], ["Be", 0.4869, 0.1107, 0.8932], ["O", 0.4216, 0.5473, 0.7394], ["O", 0.0281, 0.9935, 0.6228], ["Ga", 0.8986, 0.7835, 0.7464], ["O", 0.3458, 0.7649, 0.7279], ["Be", 0.8221, 0.0031, 0.9499], ["Ga", 0.5282, 0.2026, 0.6437], ["O", 0.8125, 0.0608, 0.8176], ["Ga", 0.4558, 0.9336, 0.7456], ["O", 0.9819, 0.3239, 0.674], ["Ga", 0.1568, 0.4677, 0.6853], ["O", 0.6668, 0.2025, 0.784], ["Ga", 0.7542, 0.3346, 0.8846], ["O", 0.1167, 0.1026, 0.9101], ["O", 0.8489, 0.8992, 0.7266], ["O", 0.4629, 0.2174, 0.815], ["Ga", 0.5538, 0.539, 0.7591], ["O", 0.289, 0.1255, 0.9629], ["O", 0.3302, 0.3744, 0.9088], ["Ga", 0.1554, 0.6533, 0.6395], ["O", 0.3419, 0.034, 0.9106], ["Ga", 0.0808, 0.8599, 0.8072], ["Ga", 0.1643, 0.2389, 0.8817], ["Ga", 0.168, 0.6668, 0.9392], ["Be", 0.1483, 0.1448, 0.7018], ["Ga", 0.3726, 0.3883, 0.6565], ["O", 0.8312, 0.1966, 0.7196], ["O", 0.5627, 0.2818, 0.8862], ["Ga", 0.3993, 0.3065, 0.7912], ["Ga", 0.8351, 0.9311, 0.8383], ["O", 0.8219, 0.0146, 0.9164], ["O", 0.2805, 0.7433, 0.9085], ["O", 0.8974, 0.0979, 0.7654], ["O", 0.7288, 0.6599, 0.6824], ["Ga", 0.2853, 0.5881, 0.7462], ["Ga", 0.7226, 0.0443, 0.8878], ["O", 0.5131, 0.5442, 0.6294], ["O", 0.7537, 0.7349, 0.8378], ["Ga", 0.9635, 0.6975, 0.8888]]}, "structure_after_r2scan": {"lattice_angstrom": [[9.567, 5.524, 0.0], [-9.567, 5.524, 0.0], [0.0, 0.0, 47.738]], "sites_fractional": [["Ga", 0.9989, 0.496, 0.5866], ["Ga", 0.1632, 0.8311, 0.5863], ["Ga", 0.0009, 0.0017, 0.5847], ["Ga", 0.1741, 0.3339, 0.5889], ["Ga", 0.3329, 0.6701, 0.5854], ["Ga", 0.337, 0.1663, 0.5872], ["Ga", 0.4993, 0.5064, 0.5897], ["Ga", 0.6646, 0.8355, 0.5891], ["Ga", 0.5021, 0.0038, 0.5896], ["Ga", 0.6687, 0.3366, 0.5858], ["Ga", 0.829, 0.6652, 0.5857], ["Ga", 0.8321, 0.1691, 0.5895], ["N", 0.1636, 0.6653, 0.5734], ["N", 0.3328, 0.9972, 0.5747], ["N", 0.1703, 0.167, 0.5736], ["N", 0.3345, 0.5025, 0.5744], ["N", 0.5005, 0.8381, 0.5742], ["N", 0.4996, 0.3389, 0.575], ["N", 0.6636, 0.6691, 0.5744], ["N", 0.832, 0.0016, 0.5753], ["N", 0.6669, 0.1687, 0.5738], ["N", 0.8359, 0.5023, 0.5734], ["N", 0.9973, 0.8319, 0.5733], ["N", 0.0038, 0.3302, 0.5751], ["Ga", 0.1661, 0.6663, 0.5328], ["Ga", 0.3342, 0.9997, 0.5336], ["Ga", 0.1678, 0.1675, 0.533], ["Ga", 0.3336, 0.4997, 0.5335], ["Ga", 0.5007, 0.835, 0.5336], ["Ga", 0.4998, 0.3348, 0.5337], ["Ga", 0.6653, 0.667, 0.5335], ["Ga", 0.8321, 0.0003, 0.5338], ["Ga", 0.6666, 0.1662, 0.5335], ["Ga", 0.8339, 0.5003, 0.5328], ["Ga", 0.9997, 0.8329, 0.5326], ["Ga", 0.0005, 0.332, 0.5339], ["N", 0.0, 0.5, 0.5199], ["N", 0.1667, 0.8333, 0.5199], ["N", 0.0, 0.0, 0.5199], ["N", 0.1667, 0.3333, 0.5199], ["N", 0.3333, 0.6667, 0.5199], ["N", 0.3333, 0.1667, 0.5199], ["N", 0.5, 0.5, 0.5199], ["N", 0.6667, 0.8333, 0.5199], ["N", 0.5, 0.0, 0.5199], ["N", 0.6667, 0.3333, 0.5199], ["N", 0.8333, 0.6667, 0.5199], ["N", 0.8333, 0.1667, 0.5199], ["Ga", 0.0, 0.5, 0.4789], ["Ga", 0.1667, 0.8333, 0.4789], ["Ga", 0.0, 0.0, 0.4789], ["Ga", 0.1667, 0.3333, 0.4789], ["Ga", 0.3333, 0.6667, 0.4789], ["Ga", 0.3333, 0.1667, 0.4789], ["Ga", 0.5, 0.5, 0.4789], ["Ga", 0.6667, 0.8333, 0.4789], ["Ga", 0.5, 0.0, 0.4789], ["Ga", 0.6667, 0.3333, 0.4789], ["Ga", 0.8333, 0.6667, 0.4789], ["Ga", 0.8333, 0.1667, 0.4789], ["N", 0.1667, 0.6667, 0.4655], ["N", 0.3333, 1.0, 0.4655], ["N", 0.1667, 0.1667, 0.4655], ["N", 0.3333, 0.5, 0.4655], ["N", 0.5, 0.8333, 0.4655], ["N", 0.5, 0.3333, 0.4655], ["N", 0.6667, 0.6667, 0.4655], ["N", 0.8333, 1.0, 0.4655], ["N", 0.6667, 0.1667, 0.4655], ["N", 0.8333, 0.5, 0.4655], ["N", 0.0, 0.8333, 0.4655], ["N", 1.0, 0.3333, 0.4655], ["Ga", 0.1667, 0.6667, 0.4245], ["Ga", 0.3333, 1.0, 0.4245], ["Ga", 0.1667, 0.1667, 0.4245], ["Ga", 0.3333, 0.5, 0.4245], ["Ga", 0.5, 0.8333, 0.4245], ["Ga", 0.5, 0.3333, 0.4245], ["Ga", 0.6667, 0.6667, 0.4245], ["Ga", 0.8333, 1.0, 0.4245], ["Ga", 0.6667, 0.1667, 0.4245], ["Ga", 0.8333, 0.5, 0.4245], ["Ga", 0.0, 0.8333, 0.4245], ["Ga", 1.0, 0.3333, 0.4245], ["N", 0.0, 0.5, 0.4111], ["N", 0.1667, 0.8333, 0.4111], ["N", 0.0, 0.0, 0.4111], ["N", 0.1667, 0.3333, 0.4111], ["N", 0.3333, 0.6667, 0.4111], ["N", 0.3333, 0.1667, 0.4111], ["N", 0.5, 0.5, 0.4111], ["N", 0.6667, 0.8333, 0.4111], ["N", 0.5, 0.0, 0.4111], ["N", 0.6667, 0.3333, 0.4111], ["N", 0.8333, 0.6667, 0.4111], ["N", 0.8333, 0.1667, 0.4111], ["Ga", 0.0, 0.5, 0.3701], ["Ga", 0.1667, 0.8333, 0.3701], ["Ga", 0.0, 0.0, 0.3701], ["Ga", 0.1667, 0.3333, 0.3701], ["Ga", 0.3333, 0.6667, 0.3701], ["Ga", 0.3333, 0.1667, 0.3701], ["Ga", 0.5, 0.5, 0.3701], ["Ga", 0.6667, 0.8333, 0.3701], ["Ga", 0.5, 0.0, 0.3701], ["Ga", 0.6667, 0.3333, 0.3701], ["Ga", 0.8333, 0.6667, 0.3701], ["Ga", 0.8333, 0.1667, 0.3701], ["N", 0.1667, 0.6667, 0.3567], ["N", 0.3333, 1.0, 0.3567], ["N", 0.1667, 0.1667, 0.3567], ["N", 0.3333, 0.5, 0.3567], ["N", 0.5, 0.8333, 0.3567], ["N", 0.5, 0.3333, 0.3567], ["N", 0.6667, 0.6667, 0.3567], ["N", 0.8333, 1.0, 0.3567], ["N", 0.6667, 0.1667, 0.3567], ["N", 0.8333, 0.5, 0.3567], ["N", 0.0, 0.8333, 0.3567], ["N", 1.0, 0.3333, 0.3567], ["H", 0.3333, 1.0, 0.3353], ["H", 0.1667, 0.1667, 0.3353], ["H", 0.3333, 0.5, 0.3353], ["H", 0.5, 0.8333, 0.3353], ["H", 0.6667, 0.6667, 0.3353], ["H", 0.6667, 0.1667, 0.3353], ["H", 0.8333, 0.5, 0.3353], ["H", 0.0, 0.8333, 0.3353], ["H", 1.0, 0.3333, 0.3353], ["Ga", 0.0035, 0.5011, 0.0014], ["Ga", 0.1702, 0.8308, 0.0003], ["Ga", 0.995, 0.9994, 0.0003], ["Ga", 0.1683, 0.333, 0.9998], ["Ga", 0.3307, 0.6602, 0.9968], ["Ga", 0.3296, 0.1634, 0.0015], ["Ga", 0.4998, 0.5003, 0.001], ["Ga", 0.6697, 0.8341, 0.9999], ["Ga", 0.5038, 0.0045, 0.0003], ["Ga", 0.6688, 0.333, 0.0012], ["Ga", 0.831, 0.6622, 0.9994], ["Ga", 0.8303, 0.1635, 0.0005], ["N", 0.1719, 0.6665, 0.0139], ["N", 0.3342, 0.9992, 0.0141], ["N", 0.164, 0.1653, 0.014], ["N", 0.3325, 0.4994, 0.0135], ["N", 0.4981, 0.8308, 0.0109], ["N", 0.4988, 0.3319, 0.0129], ["N", 0.6678, 0.6664, 0.0138], ["N", 0.8315, 0.999, 0.0148], ["N", 0.6679, 0.1671, 0.0149], ["N", 0.8357, 0.5011, 0.0143], ["N", 0.0003, 0.8319, 0.0116], ["N", 0.0004, 0.3308, 0.0126], ["Ga", 0.1683, 0.6669, 0.0543], ["Ga", 0.3336, 0.9998, 0.0545], ["Ga", 0.166, 0.1667, 0.0545], ["Ga", 0.3329, 0.5005, 0.0541], ["Ga", 0.4991, 0.8323, 0.0531], ["Ga", 0.4999, 0.3333, 0.0542], ["Ga", 0.6673, 0.6671, 0.0543], ["Ga", 0.833, 0.9999, 0.0548], ["Ga", 0.6669, 0.1666, 0.0549], ["Ga", 0.8338, 0.5006, 0.0546], ["Ga", 0.9999, 0.833, 0.0535], ["Ga", 0.0, 0.3326, 0.0539], ["N", 0.0, 0.5, 0.0678], ["N", 0.1667, 0.8333, 0.0678], ["N", 0.0, 0.0, 0.0678], ["N", 0.1667, 0.3333, 0.0678], ["N", 0.3333, 0.6667, 0.0678], ["N", 0.3333, 0.1667, 0.0678], ["N", 0.5, 0.5, 0.0678], ["N", 0.6667, 0.8333, 0.0678], ["N", 0.5, 0.0, 0.0678], ["N", 0.6667, 0.3333, 0.0678], ["N", 0.8333, 0.6667, 0.0678], ["N", 0.8333, 0.1667, 0.0678], ["Ga", 0.0, 0.5, 0.1088], ["Ga", 0.1667, 0.8333, 0.1088], ["Ga", 0.0, 0.0, 0.1088], ["Ga", 0.1667, 0.3333, 0.1088], ["Ga", 0.3333, 0.6667, 0.1088], ["Ga", 0.3333, 0.1667, 0.1088], ["Ga", 0.5, 0.5, 0.1088], ["Ga", 0.6667, 0.8333, 0.1088], ["Ga", 0.5, 0.0, 0.1088], ["Ga", 0.6667, 0.3333, 0.1088], ["Ga", 0.8333, 0.6667, 0.1088], ["Ga", 0.8333, 0.1667, 0.1088], ["N", 0.1667, 0.6667, 0.1222], ["N", 0.3333, 1.0, 0.1222], ["N", 0.1667, 0.1667, 0.1222], ["N", 0.3333, 0.5, 0.1222], ["N", 0.5, 0.8333, 0.1222], ["N", 0.5, 0.3333, 0.1222], ["N", 0.6667, 0.6667, 0.1222], ["N", 0.8333, 1.0, 0.1222], ["N", 0.6667, 0.1667, 0.1222], ["N", 0.8333, 0.5, 0.1222], ["N", 0.0, 0.8333, 0.1222], ["N", 1.0, 0.3333, 0.1222], ["Ga", 0.1667, 0.6667, 0.1632], ["Ga", 0.3333, 1.0, 0.1632], ["Ga", 0.1667, 0.1667, 0.1632], ["Ga", 0.3333, 0.5, 0.1632], ["Ga", 0.5, 0.8333, 0.1632], ["Ga", 0.5, 0.3333, 0.1632], ["Ga", 0.6667, 0.6667, 0.1632], ["Ga", 0.8333, 1.0, 0.1632], ["Ga", 0.6667, 0.1667, 0.1632], ["Ga", 0.8333, 0.5, 0.1632], ["Ga", 0.0, 0.8333, 0.1632], ["Ga", 1.0, 0.3333, 0.1632], ["N", 0.0, 0.5, 0.1766], ["N", 0.1667, 0.8333, 0.1766], ["N", 0.0, 0.0, 0.1766], ["N", 0.1667, 0.3333, 0.1766], ["N", 0.3333, 0.6667, 0.1766], ["N", 0.3333, 0.1667, 0.1766], ["N", 0.5, 0.5, 0.1766], ["N", 0.6667, 0.8333, 0.1766], ["N", 0.5, 0.0, 0.1766], ["N", 0.6667, 0.3333, 0.1766], ["N", 0.8333, 0.6667, 0.1766], ["N", 0.8333, 0.1667, 0.1766], ["Ga", 0.0, 0.5, 0.2176], ["Ga", 0.1667, 0.8333, 0.2176], ["Ga", 0.0, 0.0, 0.2176], ["Ga", 0.1667, 0.3333, 0.2176], ["Ga", 0.3333, 0.6667, 0.2176], ["Ga", 0.3333, 0.1667, 0.2176], ["Ga", 0.5, 0.5, 0.2176], ["Ga", 0.6667, 0.8333, 0.2176], ["Ga", 0.5, 0.0, 0.2176], ["Ga", 0.6667, 0.3333, 0.2176], ["Ga", 0.8333, 0.6667, 0.2176], ["Ga", 0.8333, 0.1667, 0.2176], ["N", 0.1667, 0.6667, 0.231], ["N", 0.3333, 1.0, 0.231], ["N", 0.1667, 0.1667, 0.231], ["N", 0.3333, 0.5, 0.231], ["N", 0.5, 0.8333, 0.231], ["N", 0.5, 0.3333, 0.231], ["N", 0.6667, 0.6667, 0.231], ["N", 0.8333, 1.0, 0.231], ["N", 0.6667, 0.1667, 0.231], ["N", 0.8333, 0.5, 0.231], ["N", 0.0, 0.8333, 0.231], ["N", 1.0, 0.3333, 0.231], ["H", 0.3333, 1.0, 0.2524], ["H", 0.1667, 0.1667, 0.2524], ["H", 0.3333, 0.5, 0.2524], ["H", 0.5, 0.8333, 0.2524], ["H", 0.6667, 0.6667, 0.2524], ["H", 0.6667, 0.1667, 0.2524], ["H", 0.8333, 0.5, 0.2524], ["H", 0.0, 0.8333, 0.2524], ["H", 1.0, 0.3333, 0.2524], ["O", 0.2707, 0.9679, 0.8151], ["Ga", 0.9415, 0.9747, 0.8982], ["Be", 0.9125, 0.175, 0.6926], ["Ga", 0.9277, 0.3832, 0.7341], ["O", 0.172, 0.041, 0.7192], ["Ga", 0.8202, 0.5667, 0.7], ["Ga", 0.1134, 0.8753, 0.6995], ["O", 0.9886, 0.9588, 0.8135], ["O", 0.3083, 0.2309, 0.8626], ["Ga", 0.8126, 0.8598, 0.6885], ["Ga", 0.6629, 0.0063, 0.649], ["Ga", 0.6693, 0.6743, 0.9458], ["O", 0.5224, 0.3605, 0.6636], ["Be", 0.9125, 0.0608, 0.7345], ["O", 0.5398, 0.3589, 0.7634], ["Ga", 0.4679, 0.6879, 0.646], ["Ga", 0.6881, 0.1854, 0.9431], ["O", 0.1219, 0.7897, 0.6251], ["O", 0.7952, 0.1253, 0.9628], ["O", 0.5037, 0.5298, 0.9629], ["O", 0.5493, 0.5277, 0.8617], ["O", 0.346, 0.1512, 0.6263], ["O", 0.1129, 0.826, 0.8686], ["O", 0.9712, 0.7166, 0.7181], ["O", 0.6712, 0.2014, 0.668], ["O", 0.7993, 0.6288, 0.9606], ["Ga", 0.2776, 0.8755, 0.8871], ["Ga", 0.6883, 0.5213, 0.6486], ["O", 0.0596, 0.8751, 0.7673], ["O", 0.5255, 0.0337, 0.714], ["Ga", 0.8569, 0.4991, 0.9449], ["Ga", 0.3413, 0.0034, 0.9475], ["O", 0.8149, 0.1751, 0.6276], ["O", 0.2198, 0.6053, 0.7799], ["O", 0.9892, 0.8882, 0.6739], ["O", 0.6364, 0.8414, 0.6271], ["O", 0.61, 0.0908, 0.9081], ["Ga", 0.3468, 0.4867, 0.9411], ["Ga", 0.6709, 0.2041, 0.7068], ["O", 0.6837, 0.8862, 0.8677], ["O", 0.9016, 0.4417, 0.7687], ["O", 0.8401, 0.5051, 0.6651], ["O", 0.0798, 0.2846, 0.8153], ["O", 0.5222, 0.0369, 0.628], ["O", 0.181, 0.6433, 0.6768], ["O", 0.5833, 0.6344, 0.9124], ["Ga", 0.6189, 0.5616, 0.8258], ["O", 0.2179, 0.186, 0.7781], ["O", 0.7212, 0.4776, 0.8131], ["O", 0.503, 0.8335, 0.6704], ["O", 0.015, 0.6756, 0.8102], ["O", 0.2226, 0.3143, 0.6254], ["Ga", 0.7102, 0.3852, 0.7793], ["O", 0.4802, 0.5008, 0.7987], ["O", 0.7105, 0.8435, 0.962], ["O", 0.4228, 0.0207, 0.8647], ["O", 0.7001, 0.3399, 0.9638], ["Ga", 0.4623, 0.0696, 0.7952], ["Ga", 0.8554, 0.3442, 0.6494], ["O", 0.8176, 0.3503, 0.9202], ["O", 0.801, 0.216, 0.8657], ["O", 0.3175, 0.6718, 0.6239], ["O", 0.2118, 0.8319, 0.9624], ["O", 0.741, 0.6285, 0.7584], ["O", 0.8551, 0.7836, 0.895], ["O", 0.3363, 0.5201, 0.6721], ["Ga", 0.0539, 0.5313, 0.7952], ["O", 0.1006, 0.3553, 0.8752], ["O", 0.9957, 0.6435, 0.9219], ["O", 0.118, 0.468, 0.7244], ["O", 0.5354, 0.9423, 0.7799], ["Ga", 0.1522, 0.1555, 0.9472], ["Ga", 0.4619, 0.3749, 0.8848], ["Ga", 0.7298, 0.0721, 0.7854], ["Ga", 0.0136, 0.1246, 0.7972], ["O", 0.7976, 0.0139, 0.6762], ["O", 0.9687, 0.0611, 0.8641], ["Ga", 0.9808, 0.8189, 0.639], ["Ga", 0.9808, 0.2918, 0.8459], ["Ga", 0.1788, 0.1392, 0.64], ["O", 0.9604, 0.4334, 0.8268], ["O", 0.9807, 0.0304, 0.9625], ["O", 0.3679, 0.0324, 0.761], ["O", 0.2282, 0.2143, 0.6747], ["Ga", 0.339, 0.1004, 0.8447], ["O", 0.6768, 0.3574, 0.6239], ["O", 0.018, 0.1522, 0.7109], ["O", 0.0056, 0.4864, 0.6254], ["O", 0.2, 0.33, 0.961], ["O", 0.3007, 0.6173, 0.9576], ["O", 0.5116, 0.0519, 0.9628], ["O", 0.2652, 0.9116, 0.6802], ["Ga", 0.883, 0.5439, 0.8339], ["O", 0.7689, 0.3993, 0.7191], ["O", 0.0175, 0.5273, 0.9637], ["Ga", 0.2111, 0.0451, 0.7564], ["Ga", 0.3562, 0.8213, 0.6904], ["O", 0.8421, 0.5278, 0.8709], ["Ga", 0.6666, 0.7123, 0.8789], ["O", 0.8173, 0.6764, 0.6247], ["Be", 0.4898, 0.1137, 0.8937], ["O", 0.4207, 0.5508, 0.7406], ["O", 0.0284, 0.9931, 0.6232], ["Ga", 0.8958, 0.7819, 0.7473], ["O", 0.3424, 0.7663, 0.7282], ["Be", 0.8237, 0.005, 0.9503], ["Ga", 0.5276, 0.2033, 0.644], ["O", 0.8098, 0.0541, 0.8167], ["Ga", 0.4516, 0.9359, 0.7458], ["O", 0.9812, 0.3233, 0.6743], ["Ga", 0.1551, 0.4678, 0.6859], ["O", 0.6618, 0.1994, 0.786], ["Ga", 0.7567, 0.3383, 0.8848], ["O", 0.1174, 0.1054, 0.9106], ["O", 0.8466, 0.8965, 0.7269], ["O", 0.4596, 0.2183, 0.8157], ["Ga", 0.5517, 0.5393, 0.76], ["O", 0.2892, 0.1267, 0.9633], ["O", 0.3317, 0.3766, 0.9095], ["Ga", 0.1529, 0.651, 0.6398], ["O", 0.3445, 0.0372, 0.911], ["Ga", 0.0821, 0.8628, 0.8074], ["Ga", 0.1682, 0.2444, 0.8828], ["Ga", 0.1678, 0.6696, 0.9397], ["Be", 0.1449, 0.1455, 0.702], ["Ga", 0.3713, 0.3891, 0.6566], ["O", 0.8286, 0.2017, 0.7196], ["O", 0.5653, 0.2849, 0.8876], ["Ga", 0.3961, 0.3066, 0.7918], ["Ga", 0.8341, 0.9308, 0.8391], ["O", 0.823, 0.0171, 0.9169], ["O", 0.28, 0.7461, 0.909], ["O", 0.893, 0.0957, 0.7653], ["O", 0.7269, 0.6582, 0.6827], ["Ga", 0.2829, 0.5903, 0.7466], ["Ga", 0.726, 0.0475, 0.8879], ["O", 0.5105, 0.5434, 0.6296], ["O", 0.7536, 0.7345, 0.8383], ["Ga", 0.9651, 0.7016, 0.8892]]}, "definitions": "The barrier for holes is the channel's valence edge less the insulator's, and that for electrons is the insulator's conduction edge less the channel's. By our own rule, the glass's valence edge passes over one filled level for every 20 anions, which in oxides usually puts it 0.2 to 0.7 eV under the highest, and with nitrogen can put it further. Its conduction edge passes over up to as many empty levels that are spread over fewer than ten atoms.", "run_times": ["r²SCAN and HSE06 on the channel's crystal (4 atoms): 11 s on 16 vCPUs (Intel Xeon).", "melt, quench and vibrations of the glass with PET-MAD, 6 runs (125 atoms): 1,600 to 3,230 s each on 4 vCPUs (AMD EPYC, Intel Xeon).", "r²SCAN relaxation of the glass in the DFT code, 6 runs (125 atoms): 247 to 411 s each on 16 vCPUs (AMD EPYC, Intel Xeon).", "levels of the glass in the DFT code, once with HSE06 and twice with dielectric-dependent PBE0, 6 runs (125 atoms): 577 to 704 s each on 16 vCPUs (AMD EPYC, Intel Xeon).", "melt and quench of the insulator on the channel with PET-MAD, 10 runs (307 atoms): 766 to 1,980 s each on 16 vCPUs (AMD EPYC, Intel Xeon).", "r²SCAN relaxation of the stack in the DFT code, 10 runs (397 atoms): 268 to 1,470 s each on 16 vCPUs (AMD EPYC, Intel Xeon)."]}